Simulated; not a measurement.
{"series": "Crystals of Al3 with 6 ligands bound by 1 Cl, 3 ligands bound by 1 O to 2 metal atoms", "what_changes": "the ligands, or the crystal's form", "about": "These values are gathered from the members' own records, and the series may have further members that aren't given here. A pair of members is compared in the methods that have both. The methods disagree on it if two put it in opposite orders, each by more than any stated margin, and it's otherwise too close to tell if one is within that margin. Signs are counted likewise. A percentage is null where the mean size is within the margin. Agreement between methods doesn't show that they're right.", "quantities": [{"quantity": "the static energy of sublimation, in kJ/mol", "methods_and_checks": ["Plane-wave PAW DFT in VASP 6.6.1, at 520 eV, without spin–orbit coupling. rev-vdW-DF2 relaxed the crystal, with its cell and in its starting symmetry unless a mode at Γ proved clearly unstable, and the free molecule. r²SCAN-D4, r²SCAN+rVV10 and, in all but the dearest crystals, PBE0-D4 are single points on those structures. The compound is taken to stay this crystal and to evaporate whole: melting, other crystal forms, the loss of a ligand and decomposition weren't calculated, so a value doesn't show that it can be sublimed. In a check against measurements, rev-vdW-DF2 met our marks for enthalpies and temperatures, but missed our mark for changes between like compounds. They're mostly halides, carbonyls, cyclopentadienyls and β-diketonates, with no amide or alkoxide. Some vibrations, single points and gases' shapes were redone after its first scores. On 69 measured crystals the enthalpy's mean error was 13% in rev-vdW-DF2, 13% in r²SCAN-D4, 19% in r²SCAN+rVV10 and 11% in PBE0-D4, with biases of +8%, +3%, +17% and +3%. Part of that is the measurements', as two of one compound differ by 13% on average, in the 39 that have several. In rev-vdW-DF2 the change between 92 like pairs was off by 14 kJ/mol (81% of its mean size), with the right sign in 40 of the 53 changes of 10 kJ/mol or more. On 29, the kelvins at which a measured pressure is reached were off by 8%, 12%, 8% and 12%, in that order of methods, and the pressures by a mean 1.0, 1.6, 1.0 and 1.7 powers of ten. For the 16 metal-organics, hypothetical packings included, log10 of the calculated pressure over the measured one averaged +1.2, +1.9, +0.1 and +2.4, and 9 M(acac)3's entropies of sublimation were 12 to 20% too high, which r²SCAN+rVV10's high enthalpies offset. Hypothetical packings were off by 24% in 25 enthalpies and 15% in 6 temperatures, in rev-vdW-DF2. The worst temperature, ZrBr4's, was off by -44%."], "members": [{"member": "Al3(OMe)3Cl6 (OMe is C[O-]) in P2_1/c, COD 2008580", "rev-vdW-DF2": 121.5, "r²SCAN-D4": 111.7, "r²SCAN+rVV10": 123.9, "PBE0-D4": 117.3}, {"member": "Al3(C4H9O)3Cl6 (C4H9O is CCCC[O-]) in P-1, COD 4302990", "rev-vdW-DF2": 155.9, "r²SCAN-D4": 135.2, "r²SCAN+rVV10": 155.6, "PBE0-D4": 135.8}], "agreement": {"margin": 2.0, "all methods": {"on_each_member's_sign": {"agree": 2, "disagree": 0}, "on_each_pair's_order": {"agree": 1, "disagree": 0}}, "r²SCAN-D4 against rev-vdW-DF2": {"on_each_member's_sign": {"agree": 2, "disagree": 0}, "on_each_pair's_order": {"agree": 1, "disagree": 0}, "mean_difference": -15.3, "mean_absolute_difference_as_percent_of_the_mean_size": 11.0, "mean_absolute_difference_in_changes_between_members_as_percent_of_their_mean_size": 31.7}, "r²SCAN+rVV10 against rev-vdW-DF2": {"on_each_member's_sign": {"agree": 2, "disagree": 0}, "on_each_pair's_order": {"agree": 1, "disagree": 0}, "mean_difference": 1.05, "mean_absolute_difference_as_percent_of_the_mean_size": 1.0, "mean_absolute_difference_in_changes_between_members_as_percent_of_their_mean_size": 7.8}, "PBE0-D4 against rev-vdW-DF2": {"on_each_member's_sign": {"agree": 2, "disagree": 0}, "on_each_pair's_order": {"agree": 1, "disagree": 0}, "mean_difference": -12.1, "mean_absolute_difference_as_percent_of_the_mean_size": 8.8, "mean_absolute_difference_in_changes_between_members_as_percent_of_their_mean_size": 46.2}}}]}